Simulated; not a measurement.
{"formula": "Fe2UI8", "space_group": "C2/m", "property": "magnetic ground state among collinear orders", "method": {"name": "r²SCAN+U+rVV10 (U = 2.5 eV on Fe)", "program": "dft", "known_error": "On oxides and halides with a U in our tests, it told rightly whether a magnet has a net moment or is an antiferromagnet in 158 of 184, missed measured ordered moments by 0.3 μB on average, and gave an order to 10 of 11 that really have none."}, "notes": ["The moments are spins alone, and a site's is that within a sphere whose radius is about 0.4 of its atom's shortest bond.", "A label such as I1 counts that element's sites, in the structure's order.", "The values with spin–orbit coupling rest on a further run, with no atom moved and the spins started along c. All the others leave it out. A small change in an actinide's spin doesn't show that the coupling matters little.", "A partly filled 5f shell has several states in r²SCAN, and a calculation can end in one that is up to 0.1 eV per atom above the lowest, with another gap and another ranking of the magnetic orders.", "The moments on uranium are the spins alone, without the orbital moment, which opposes the spin and is usually as large or larger. The real moments on uranium, and their order, may be quite different, or they may vanish.", "r²SCAN puts the filled 5f levels of uranium too high and the empty ones too low, so the real gap may be much wider than r²SCAN's, as it was by 1.5 to 2 eV in our tests of three dioxides."], "caution": "Some of these results are doubtful; see the notes after them.", "values": {"magnetic_order": "antiferromagnetic", "kind_of_order_is_decided_in_this_method": true, "net_moment_μB_per_formula_unit": 0.0, "site_moments_μB": {"Fe": [3.55, -3.55], "U": [2.14, -2.14], "I1": [0.04, -0.04], "I2": [0.06, -0.06], "I3": [0.06, -0.06]}, "with_spin_orbit": {"sizes_of_spin_moments_μB": {"Fe": 3.54, "U": 2.01}}, "without_it_on_the_same_k_points": {"sizes_of_spin_moments_μB": {"Fe": 3.55, "U": 2.14}}, "list_of_orders": [{"order": "the ground state's order (spins opposed in all of the Fe–U pairs at 3.69 Å, all at 5.05 Å, half of the Fe–Fe pairs at 5.14 Å and none at 6.94 Å)", "energy_meV_per_magnetic_atom": -1.9}, {"order": "spins opposed in all of the Fe–U pairs at 3.69 Å, none at 5.05 Å, half of the Fe–Fe pairs at 5.14 Å and all at 6.94 Å", "energy_meV_per_magnetic_atom": -1.0}, {"order": "parallel spins (0.1 μB on U)", "energy_meV_per_magnetic_atom": 0}]}, "structure": {"cell": {"a": 14.768, "b": 8.637, "c": 6.941, "beta": 89.97}, "sites": [["Fe", "4i", 0.1761, 0, 0.6258], ["U", "2a", 0, 0, 0], ["I", "4i", 0.1746, 0, 0.2401], ["I", "4i", 0.3391, 0, 0.7405], ["I", "8j", 0.0809, 0.247, 0.7488]], "relaxed_in": "r²SCAN+U+rVV10 (U = 2.5 eV on Fe)", "starting_structure": "a calculated one from the Alexandria database"}, "ground_state": {"method": "r²SCAN+U+rVV10", "program": "dft", "energy_above_hull_meV_per_atom": 60}, "notes_on_the_results": {"notes": ["By their coarse meshes of k-points, the list's energies can be several meV off.", "The crystal's relaxation moved far from the starting structure.", "Spins are opposed in all of the Fe–U pairs at 3.67 Å and in all at 5.06 Å. The spins form alternating (110) layers, 1.3 to 4.8 Å apart.", "This is the lowest state found from 19 collinear starts. The list's distances and energies, per Fe or U atom, are from rougher runs with fewer k-points, on the structure relaxed from parallel spins. With the two compared states relaxed and with the full k-points, this state lies 1.8 meV per Fe or U atom below the state that parallel spins led to. The list leaves out further states, from +1.3 up.", "The electrons with a U may settle in several states, and this is the lowest that a search found in this cell.", "The ground state's band edges weren't searched for again with spin–orbit coupling, so its gap with that may be too wide."]}}